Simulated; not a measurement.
{"formula": "NiSi4P4", "space_group": "P1", "property": "relaxed structure and formation energy", "method": {"name": "r²SCAN", "program": "dft", "known_error": "On compounds other than oxides and halides in our tests, it missed measured formation enthalpies by 0.06 eV per atom and volumes by 1.6% on average. Its competing phases and elements may have used any of our builds. Put on one zero, their energies agreed within 0.13 meV per atom in nine of ten, but about one magnetic run in fifty ended in another state."}, "notes": ["A learned potential took the relaxation's first steps, and DFT finished it. No distortion of lower symmetry was looked for, except any that an order of spins or orbitals brings, so the crystal may be unstable against one.", "The hull is built from a list of measured and predicted phases of these elements, in the same method. Most of those were relaxed by a learned potential and then loosely by DFT, which in a few left the potential's cell as it was.", "In our tests the cohesive energies of 22 transition metals missed by 0.4 eV per atom on average, and a compound carries its elements' errors in proportion.", "A label such as Si1 counts that element's sites, in the structure's order.", "The formation energy is relative to ferromagnetic fcc Ni, diamond Si and black P (measured enthalpies usually start from red P or else from white P, which lies higher)."], "caution": "Some of these results are doubtful; see the notes after them.", "values": {"formation_energy_eV_per_atom": -0.187, "energy_above_hull_meV_per_atom": 83, "cohesive_energy_eV_per_atom": 4.28, "band_gap_eV": 0.0, "states_at_fermi_level_per_eV_per_atom": 0.07, "unenhanced_sommerfeld_coefficient_mJ_per_K2_per_mol_of_atoms": 0.17, "density_g_per_cm3": 3.22, "volume_Å3_per_atom": 16.9, "magnetic_order": "none", "dimensions_of_bonding": 3, "is_polar": true, "nearest_neighbours_Å": {"Si–P": 2.22, "Ni–Si": 2.24}, "neighbours": {"Ni": "3 Si (1 at 2.24, 1 at 2.26 and 1 at 2.34 Å) and 2 P at 2.28 and 2.29 Å", "Si1": "4 P (1 at 2.22, 2 at 2.26 and 1 at 2.28 Å) [SiP₄ tetrahedron, angles 97 to 121°]", "Si2, Si3 and Si4": "3 P at 2.22 to 2.35 Å and 1 Ni at 2.24 to 2.34 Å [SiP₃, with angles of 89 to 107°]", "P1 and P3": "3 Si at 2.26 to 2.35 Å and 1 Ni at 2.28 to 2.29 Å", "P2": "3 Si (2 at 2.22 and 1 at 2.28 Å)", "P4": "4 Si at 2.26 to 2.33 Å"}, "shortest_distances_of_other_pairs_Å": {"Si–Si": 3.04}, "lowest_mixture_of_other_formulas": [{"formula": "NiSi3P4", "space_group": "I-42m", "share_of_atoms": 0.593, "formation_energy_eV_per_atom": -0.297, "structure_is_from": "the Materials Project"}, {"formula": "SiP", "space_group": "Cmc2_1", "share_of_atoms": 0.296, "formation_energy_eV_per_atom": -0.182, "structure_is_from": "the Materials Project"}, {"formula": "NiSi2", "space_group": "Fm-3m", "share_of_atoms": 0.111, "formation_energy_eV_per_atom": -0.351, "structure_is_from": "the Materials Project"}], "energy_above_that_mixture_meV_per_atom": 83}, "structure": {"cell": {"a": 5.023, "b": 5.849, "c": 6.018, "alpha": 88.3, "beta": 72.04, "gamma": 65.53}, "sites": [["Ni", "1a", 0, 0, 0], ["Si", "1a", 0.2894, 0.3601, 0.3793], ["Si", "1a", 0.4159, 0.6386, 0.831], ["Si", "1a", 0.7201, 0.7757, 0.1909], ["Si", "1a", 0.9055, 1.0024, 0.6559], ["P", "1a", 0.2012, 0.0323, 0.2842], ["P", "1a", 0.41, 0.2869, 0.7075], ["P", "1a", 0.6647, 0.4176, 0.087], ["P", "1a", 0.8161, 0.6823, 0.5378]], "relaxed_in": "r²SCAN", "before_relaxation": {"source": "a calculated one from the Alexandria database", "space_group": "P1", "cell": {"a": 4.954, "b": 5.686, "c": 6.12, "alpha": 84.57, "beta": 68.48, "gamma": 70.17}, "sites": [["Ni", "1a", 0, 0, 0], ["Si", "1a", 0.2346, 0.3471, 0.4309], ["Si", "1a", 0.3475, 0.5964, 0.8851], ["Si", "1a", 0.6758, 0.7747, 0.221], ["Si", "1a", 0.845, 0.9728, 0.6932], ["P", "1a", 0.1604, 0.0184, 0.3146], ["P", "1a", 0.3335, 0.2279, 0.766], ["P", "1a", 0.6268, 0.4093, 0.1202], ["P", "1a", 0.7639, 0.6459, 0.568]]}}, "notes_on_the_results": {"notes": ["The states at the Fermi level are averaged over about 0.1 eV. Its bands overlap so little that this average may be what gives it most of them, so they and the Sommerfeld coefficient are only rough.", "The crystal's relaxation moved far from the starting structure.", "Through its 4 P, Si1 shares corners with 9 Si (Si–P–Si 89 to 123°). Through their 3 P, Si2 to Si4 each share corners with 7 Si (Si–P–Si 89 to 123°). That count leaves out Ni.", "Another structure of this formula, one built by analogy with a form of FeSi₄P₄, in space group P1 too but with its atoms arranged differently, lies 23 meV per atom above the crystal.", "No lower state came from starting with parallel or opposed spins.", "It has no gap, as the valence and conduction bands overlap, by at least 0.20 eV.", "Its bands, in r²SCAN, touch or overlap only slightly, and that functional can close a real gap."]}, "run_times": {"relaxation_and_ground_state": ["The learned potential PET-OMat, first guess at the structure, which DFT may not use (9 atoms): 9 s on 4 vCPUs (AMD EPYC).", "r²SCAN single point, 3 runs (9 atoms): from 14 s (210 k-points, light settings) to 19 s (224 k-points, light settings) on 4 vCPUs (AMD EPYC), summing to 51 s.", "r²SCAN single point, 11 runs: from 7 s (9 atoms, 240 k-points, light settings) to 16 s (18 atoms, 126 k-points, spin-polarised, light settings) on 16 vCPUs (AMD EPYC), summing to 2.2 min.", "r²SCAN relaxation, 2 runs (9 atoms, 280 k-points): 16 s (4 steps) and 31 s (12 steps) on 16 vCPUs (AMD EPYC).", "r²SCAN single point with band energies, 3 runs (9 atoms, 324 k-points): from 10 s (bands at 22 k-points) to 21 s (bands at 764 k-points) on 16 vCPUs (AMD EPYC), summing to 41 s.", "Together these used 62 vCPU-minutes."]}}